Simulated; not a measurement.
{"formula": "CoPS", "space_group": "Pbca", "property": "band gap", "method": {"name": "HSE06, without phonons or spin–orbit coupling, but for the values that name the coupling", "program": "dft", "known_error": "In our tests on eight compounds of Cr, Fe, Co or Ni without moments, HSE06's gap was always wider than the measured one, by 0.5 to 2.3 eV, about as much as it lay above plain r²SCAN's."}, "notes": ["If this gap lies between the filled and the empty d levels of Co, HSE06 may overstate it, since in pyrite it sets such levels over 1 eV farther apart than GW does (Zhang and Jiang, 2021, Front. Chem. 9, 747972).", "HSE06's band edges were sought on its k-mesh, at points where the ground state's bands lie at or near their edges, and where its own levels pointed to a narrower gap. So a place that symmetry doesn't fix is usually taken from those bands, and is only rough.", "Coordinates of k are in the reciprocal axes of the conventional cell."], "values": {"band_gap_eV": 1.89, "gap_type": "indirect", "valence_top_at": "near k = (0, 0.36, 0.23)", "conduction_bottom_at": "Γ", "least_direct_gap_eV": 2.15, "least_direct_gap_at": "near k = (0, 0.34, 0.11)", "band_gap_with_spin_orbit_eV": 1.89}, "measured": ["Measured on CoPS (pyrite-type derivative, tetragonal): band gap 0.4 eV (298 K)."], "structure": {"cell": {"a": 5.404, "b": 5.462, "c": 10.826}, "sites": [["Co", "8c", 0.0051, 0.1845, 0.1256], ["P", "8c", 0.1204, 0.6862, 0.5684], ["S", "8c", 0.1156, 0.0767, 0.3233]], "relaxed_in": "r²SCAN", "starting_structure": "a guess, made by putting other elements into another crystal's structure, and relaxing or resizing it with learned potentials"}, "ground_state": {"method": "r²SCAN", "program": "dft", "energy_above_hull_meV_per_atom": 0, "band_gap_eV": 1.21, "magnetic_order": "none"}, "notes_on_the_results": {"notes": ["Spin–orbit coupling doesn't change the gap in r²SCAN on this structure, and so is taken not to change HSE06's."]}, "run_times": {"this_property": ["HSE06 single point with band energies (24 atoms, 75 k-points, bands at 12 k-points): 1.7 min on 16 vCPUs (AMD EPYC).", "r²SCAN+SOC single point with band energies (24 atoms, 36 k-points, with a search for the band edges over many further k-points): 24 s on 16 vCPUs (AMD EPYC).", "Together these used 34 vCPU-minutes.", "Of these, the runs added for a study of the band edges with spin–orbit coupling (methods run: r²SCAN+SOC) used 6.4 vCPU-minutes.", "A calculation may also rest on runs that weren't added for it."]}}